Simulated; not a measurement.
{"formula": "Sr2Ir3AgSb4", "space_group": "P-4m2", "property": "orbital make-up of the electronic states", "method": {"name": "r²SCAN, with Löwdin's projections of the states", "program": "our DFT code", "known_error": "In our tests on 61 crystals, our DFT code and VASP agreed within 0.05 eV on a centre and 1 point on a share nine times in ten, but another choice of orbitals often changes a share by 10 to 60% of itself, and typically moves a centre by 0.1 eV, or by 0.3 for an early metal's d and 0.7 for a metal's p."}, "notes": ["Our DFT code projects the states on free atoms' orbitals, made orthogonal by Löwdin's method, and our own script averages over energy, so counts and shares are approximate.", "A shell's centre is the mean energy of the middle 80% of its filled states, over all its element's atoms, and its marks are the means around their 10% and 90% points. Its count includes its share of the bonds, so a formally empty shell has one too.", "Energies are from the Fermi level, and states are counted down to −12 eV, or −17 for Sb 5s and Sb 5p. A shell may have gaps between its marks, so its centre is a mean and needn't be a level. Weight in a distant band can pull a mark far out, and the centre too.", "Densities of states are of both spins, and are converged to about 5%, except beside narrow peaks and in dips. Those at the Fermi level are averaged over about 0.1 eV, so beside a steep edge they take in its tail.", "The rest of the states lies in shells that aren't named, such as most elements' outer s, or in no orbital, as between the atoms. Most metals' empty p shells aren't projected on, so their neighbours' counts and shares take in part of that weight.", "The empty d shell of Sr is projected on for the shares, and not for the counts.", "The d shell of Sr is wide enough to take in part of the neighbours' states, so its weight at the Fermi level can be too high.", "These states are calculated without spin–orbit coupling, which would split Ir 5d and Sb 5p."], "structure": {"cell": {"a": 4.669, "c": 10.526}, "sites": [["Sr", "2g", 0, 0.5, 0.2509], ["Ir", "1a", 0, 0, 0], ["Ir", "2g", 0, 0.5, 0.6159], ["Ag", "1b", 0.5, 0.5, 0], ["Sb", "1c", 0.5, 0.5, 0.5], ["Sb", "1d", 0, 0, 0.5], ["Sb", "2g", 0, 0.5, 0.8643]], "relaxed_in": "r²SCAN", "starting_structure": "a calculated one from the Alexandria database"}, "values": {"filled_shells": {"Ir 5d": {"electrons_per_atom": 8.3, "centre_eV": -2.62, "lower_mark_eV": -4.8, "upper_mark_eV": -0.9}, "Ag 4d": {"electrons_per_atom": 9.8, "centre_eV": -5.5, "lower_mark_eV": -6.1, "upper_mark_eV": -4.0}, "Sb 5s": {"electrons_per_atom": 1.6, "centre_eV": -10.15, "lower_mark_eV": -11.5, "upper_mark_eV": -5.0}, "Sb 5p": {"electrons_per_atom": 3.6, "centre_eV": -3.81, "lower_mark_eV": -6.2, "upper_mark_eV": -0.7}}, "states_at_the_fermi_level_per_eV_per_atom": 0.48, "mean_states_per_eV_per_atom_in_ranges_from_the_fermi_level": {"−1.5 to 0 eV": 0.64, "−0.3 to 0 eV": 0.52, "0 to 0.3 eV": 0.46, "0 to 1.5 eV": 0.35}, "shares_at_the_fermi_level_percent": {"Ir 5d": 41, "Sb 5p": 32, "Sr 4d": 14, "Sb 5s": 3, "Ag 4d": 2, "the rest": 8}, "states_at_the_fermi_level_per_eV_per_atom_of_its_element": {"Sr 4d": 0.34, "Ir 5d": 0.66, "Ag 4d": 0.094, "Sb 5s": 0.037, "Sb 5p": 0.38}}, "ground_state": {"method": "r²SCAN", "program": "our DFT code", "energy_above_hull_meV_per_atom": 83, "magnetic_order": "none"}, "notes_on_the_results": {"notes": ["Within 1.5 eV of the Fermi level the density of states, per eV and atom and averaged over about 0.1 eV, is highest (0.73) at −0.60 eV. Within 1.5 eV of the Fermi level it is lowest (0.21) at +1.25 eV."]}, "run_times": {"this_property": ["Our DFT code, r²SCAN single point with density of states, 2 runs (10 atoms, 256 k-points, 1,372-point k-mesh for the density of states): 43 to 44 s each on 16 vCPUs (AMD EPYC).", "Of these, the runs added for the analysis of the shells (methods run: r²SCAN) used 11 vCPU-minutes.", "Of these, the runs added for the analysis of the Fermi level (methods run: r²SCAN) used 12 vCPU-minutes.", "A calculation may also rest on runs that weren't added for it."]}}